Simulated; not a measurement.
{"formula": "Na3Sr2UTe6", "space_group": "C2/m", "property": "relaxed structure and formation energy", "method": {"name": "r²SCAN+rVV10", "program": "dft", "known_error": "On compounds of Pa to Cm in our tests, with or without rVV10, it missed over 50 measured formation enthalpies by 0.07 to 0.08 eV per atom and 147 volumes by 2.2% on average. Its competing phases and elements may have used any of our builds. Put on one zero, their energies agreed within 0.13 meV per atom in nine of ten, but about one magnetic run in fifty ended in another state."}, "notes": ["A learned potential took the relaxation's first steps, and DFT finished it. No distortion of lower symmetry was looked for, except any that an order of spins or orbitals brings, so the crystal may be unstable against one.", "The values with spin–orbit coupling rest on a further run, with no atom moved and the spins started along c. All the others leave it out. With Pa to Cm we haven't tested the coupling's effect on the formation energy against measurement, and it can differ much between functionals and between programs.", "The hull is built from a list of measured and predicted phases of these elements, in the same method. Most of those were relaxed by a learned potential and then loosely by DFT, which in a few left the potential's cell as it was.", "In our tests the cohesive energies of Th to Cm missed by up to 1 eV per atom.", "A label such as Na1 counts that element's sites, in the structure's order.", "The formation energy is relative to bcc Na, fcc Sr (ferromagnetic in r²SCAN+rVV10, unlike the real metal; the moments lower that metal by about 8 meV per Sr atom), α-U and trigonal Te.", "Our list of phases has no other structure of this formula, so none was compared.", "A partly filled 5f shell has several states in r²SCAN, and a calculation can end in one that is up to 0.1 eV per atom above the lowest, with another gap and another ranking of the magnetic orders.", "The moments on uranium are the spins alone, without the orbital moment, which opposes the spin and is usually as large or larger. The real moments on uranium, and their order, may be quite different, or they may vanish.", "Uranium has no stable isotope, so this crystal is radioactive.", "Its gap is called direct or indirect in the zone of the magnetic cell, which is twice as large as the crystal's primitive cell and folds its bands.", "With moments on an open 5f shell, the gap in r²SCAN+rVV10 was typically one to two thirds of HSE06's in our tests, both without spin–orbit coupling, which may narrow them.", "r²SCAN+rVV10 can choose the wrong magnetic order, or give one to a crystal that really has none."], "structure": {"cell": {"a": 7.961, "b": 13.781, "c": 7.81, "beta": 110.04}, "sites": [["Na", "2a", 0, 0, 0], ["Na", "4g", 0, 0.3285, 0], ["Sr", "4h", 0, 0.1665, 0.5], ["U", "2d", 0, 0.5, 0.5], ["Te", "4i", 0.2754, 0, 0.7402], ["Te", "8j", 0.2351, 0.3461, 0.7441]], "relaxed_in": "r²SCAN+rVV10", "before_relaxation": {"source": "a calculated one from the Alexandria database", "space_group": "C2/m", "cell": {"a": 8.032, "b": 13.911, "c": 7.933, "beta": 109.98}, "sites": [["Na", "2a", 0, 0, 0], ["Na", "4g", 0, 0.3286, 0], ["Sr", "4h", 0, 0.1666, 0.5], ["U", "2d", 0, 0.5, 0.5], ["Te", "4i", 0.2761, 0, 0.7361], ["Te", "8j", 0.2331, 0.3471, 0.7406]]}}, "values": {"formation_energy_eV_per_atom": -1.368, "energy_above_hull_meV_per_atom": 16, "cohesive_energy_eV_per_atom": 3.73, "band_gap_eV": 0.95, "gap_is_direct": false, "least_direct_gap_eV": 1.0, "density_g_per_cm3": 5.15, "volume_Å3_per_atom": 33.54, "magnetic_order": "antiferromagnetic", "kind_of_order_is_decided_in_this_method": true, "net_moment_μB_per_formula_unit": 0.0, "formation_energy_with_spin_orbit_eV_per_atom": -1.376, "band_gap_with_spin_orbit_eV": 0.91, "dimensions_of_bonding": 3, "is_polar": false, "nearest_neighbours_Å": {"U–Te": 3.0, "Na–Te": 3.17, "Sr–Te": 3.28}, "neighbours": {"Na1": "6 Te (4 at 3.17 and 2 at 3.46 Å) [NaTe₆ octahedron, angles 84 to 96°]", "Na2": "6 Te (2 at 3.18, 2 at 3.23 and 2 at 3.37 Å) [NaTe₆ octahedron, angles 82 to 94°]", "Sr": "6 Te (2 at 3.28, 2 at 3.29 and 2 at 3.30 Å) [SrTe₆ octahedron, angles 82 to 94°]", "U": "6 Te (2 at 3.00 and 4 at 3.03 Å) [UTe₆ octahedron]", "Te1": "1 U at 3.00 Å, 3 Na (2 at 3.23 and 1 at 3.46 Å) and 2 Sr at 3.28 Å", "Te2": "1 U at 3.03 Å, 3 Na (1 at 3.17, 1 at 3.18 and 1 at 3.37 Å) and 2 Sr at 3.29 and 3.30 Å"}, "lowest_mixture_of_other_formulas": [{"formula": "Na2UTe3", "space_group": "C2/m", "share_of_atoms": 0.5, "formation_energy_eV_per_atom": -1.124, "structure_is_by_analogy": true}, {"formula": "SrTe", "space_group": "Fm-3m", "share_of_atoms": 0.333, "formation_energy_eV_per_atom": -2.04, "structure_is_from": "the Materials Project"}, {"formula": "Na2Te", "space_group": "Fm-3m", "share_of_atoms": 0.1, "formation_energy_eV_per_atom": -1.104, "structure_is_from": "the Materials Project"}, {"formula": "NaTe3", "space_group": "P-3c1", "share_of_atoms": 0.067, "formation_energy_eV_per_atom": -0.471, "structure_is_from": "the Materials Project"}], "energy_above_that_mixture_meV_per_atom": 16}, "notes_on_the_results": {"notes": ["Through its 6 Te, each Na shares edges with 6 Na, 4 Sr and 2 U, and corners with 4 Sr and 2 U. Through its 6 Te, Sr shares edges with 6 Na, 3 Sr and 3 U, and corners with 6 Na. Through its 6 Te, U shares edges with 6 Na and 6 Sr, and corners with 6 Na."]}, "run_times": {"relaxation_and_ground_state": ["The learned potential PET-OMat, first guess at the structure, which DFT may not use (12 atoms): 16 s on 4 vCPUs (Intel Xeon).", "r²SCAN+rVV10 single point, 2 runs (12 atoms): 16 s (60 k-points, light settings) and 28 s (3×3×3 k-mesh, spin-polarised) on 4 vCPUs (Intel Xeon).", "r²SCAN+rVV10 single point, 11 runs (spin-polarised): from 10 s (12 atoms, 96 k-points) to 37 s (24 atoms, 32 k-points, light settings) on 16 vCPUs, summing to 3.9 min.", "r²SCAN+rVV10 relaxation (12 atoms, 60 k-points, spin-polarised, 6 steps): 2.4 min on 16 vCPUs (Intel Xeon).", "r²SCAN+rVV10 single point with band energies, 3 runs (24 atoms, spin-polarised): from 35 s (16 k-points, bands at 11 k-points) to 3.1 min (48 k-points, bands at 59 k-points) on 16 vCPUs, summing to 5.4 min.", "r²SCAN+rVV10+SOC single point with band energies (24 atoms, 16 k-points, bands at 11 k-points): 2.6 min on 16 vCPUs (Intel Xeon).", "Together these used 3.9 vCPU-hours."]}}